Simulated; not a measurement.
{"formula": "Y3Ga5HfO14", "space_group": "P321", "property": "spin–orbit splittings at the band edges", "method": {"name": "r²SCAN with spin–orbit coupling", "program": "dft", "known_error": "In our tests on 11 semiconductors with no atom heavier than tellurium, r²SCAN's split-off energies were typically 5% under the measured ones (in Carrier and Wei, arXiv:cond-mat/0403409), while its gaps are usually too narrow, and its spin splittings have had only one test against measurement (Sakano et al., arXiv:1205.3005)."}, "notes": ["The bands, and so the gap, were made self-consistent with spin–orbit coupling, with no atom moved.", "Coordinates of k are in the reciprocal axes of the conventional cell.", "The remaining notes are on the crystal's structure and ground state.", "The gap in r²SCAN is typically 20 to 30% too narrow, by our tests."], "values": {"r²SCAN_gap_without_the_coupling_eV": 4.45, "r²SCAN_gap_with_the_coupling_eV": 4.44, "valence_top_at": "near k = (0.33, 0, 0)", "conduction_bottom_at": "Γ", "valence_spin_splitting_meV": 6, "valence_spin_splitting_coefficient_α_eV_Å": "under 0.05", "conduction_spin_splitting_meV": 0, "conduction_spin_splitting_coefficient_α_eV_Å": "under 0.05"}, "structure": {"cell": {"a": 8.01, "c": 5.091}, "sites": [["Y", "3e", 0.4253, 0, 0], ["Ga", "2d", "1/3", "2/3", 0.4642], ["Ga", "3f", 0.7537, 0, 0.5], ["Hf", "1a", 0, 0, 0], ["O", "2d", "1/3", "2/3", 0.8186], ["O", "6g", 0.0721, 0.232, 0.7521], ["O", "6g", 0.1338, 0.6718, 0.2874]], "relaxed_in": "r²SCAN", "starting_structure": "a guess, made by putting other elements into another crystal's structure, and relaxing or resizing it with learned potentials"}, "ground_state": {"method": "r²SCAN", "program": "dft", "energy_above_hull_meV_per_atom": 75, "magnetic_order": "none"}, "notes_on_the_results": {"notes": ["Without the coupling, neither edge is a threefold level that lies clear of the other bands, so no split-off energy is given.", "Spins at the valence edge: the band's two branches lie 5.9 meV apart. The edge lies 0.151 Å⁻¹ from M, where time reversal makes them meet, and 5.0 meV higher than the band there. Near M they have no splitting that is linear in k, or one with a coefficient under 0.05 eV Å. The fit gives about 0.031, which is too small to be resolved here.", "Spins at the conduction edge: the band's two branches lie within 1 meV of each other. Near Γ they have no splitting that is linear in k, or one with a coefficient under 0.05 eV Å. The fit gives about 0.010, which is too small to be resolved here."]}, "run_times": {"this_property": ["r²SCAN+SOC single point with band energies (23 atoms, 36 k-points, with a search for the band edges over many further k-points): 50 s on 16 vCPUs (AMD EPYC)."]}}